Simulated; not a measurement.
{"formula": "RbCaI3", "space_group": "Cmcm", "property": "relaxed structure and formation energy", "method": {"name": "r²SCAN+rVV10", "program": "our DFT code"}, "notes": ["A learned potential took the relaxation's first steps, and DFT finished it. No distortion of lower symmetry was looked for, except any that an order of spins or orbitals brings, so the crystal may be unstable against one.", "The values with spin–orbit coupling rest on a further run, with no atom moved. All the others leave it out. In our tests on six compounds, our DFT code and VASP differed by 0.01 eV per atom on average in the coupling's effect on the formation energy.", "The hull is built from a list of measured and predicted phases of these elements, in the same method. Most of those were relaxed by a learned potential and then loosely by DFT, which in a few left the potential's cell as it was.", "A label such as I1 counts that element's sites, in the structure's order.", "The formation energy is relative to bcc Rb, fcc Ca and solid I₂.", "The gap of a halide in r²SCAN+rVV10 is typically 25 to 35% too narrow, by our tests.", "With spin–orbit coupling a gap in r²SCAN+rVV10 is usually too narrow, so it needn't be nearer the real one than the gap without."], "caution": "Some of these results are doubtful; see the notes after them.", "structure": {"cell": {"a": 4.579, "b": 15.204, "c": 11.758}, "sites": [["Rb", "4c", 0, 0.2519, 0.25], ["Ca", "4a", 0, 0, 0], ["I", "4c", 0, 0.9374, 0.25], ["I", "8f", 0, 0.3635, 0.5504]], "relaxed_in": "r²SCAN+rVV10", "before_relaxation": {"source": "a calculated one from the Alexandria database", "space_group": "Cmcm", "cell": {"a": 4.641, "b": 15.812, "c": 11.917}, "sites": [["Rb", "4c", 0, 0.2543, 0.25], ["Ca", "4a", 0, 0, 0], ["I", "4c", 0, 0.9365, 0.25], ["I", "8f", 0, 0.3678, 0.5504]]}}, "values": {"formation_energy_eV_per_atom": -1.818, "energy_above_hull_meV_per_atom": 0, "cohesive_energy_eV_per_atom": 3.3, "band_gap_eV": 3.97, "gap_is_direct": false, "least_direct_gap_eV": 4.08, "density_g_per_cm3": 4.11, "volume_Å3_per_atom": 40.93, "magnetic_order": "none", "formation_energy_with_spin_orbit_eV_per_atom": -1.801, "band_gap_with_spin_orbit_eV": 3.69, "least_direct_gap_with_spin_orbit_eV": 3.83, "dimensions_of_bonding": 3, "is_polar": false, "nearest_neighbours_Å": {"Ca–I": 3.09, "Rb–I": 3.63}, "neighbours": {"Rb": "8 I (2 at 3.63, 4 at 3.72 and 2 at 3.92 Å)", "Ca": "6 I (2 at 3.09 and 4 at 3.15 Å) [CaI₆ octahedron, angles 87 to 93°]", "I1": "2 Ca at 3.09 Å (144° apart) and 2 Rb at 3.63 Å", "I2": "2 Ca at 3.15 Å (93° apart) and 3 Rb (2 at 3.72 and 1 at 3.92 Å)"}, "lowest_mixture_of_other_formulas": [{"formula": "Rb4CaI6", "space_group": "R-3c", "share_of_atoms": 0.55, "formation_energy_eV_per_atom": -1.766, "structure_is_from": "Alexandria"}, {"formula": "CaI2", "space_group": "P-3m1", "share_of_atoms": 0.45, "formation_energy_eV_per_atom": -1.849, "structure_is_from": "the Materials Project"}], "energy_above_that_mixture_meV_per_atom": -15}, "notes_on_the_results": {"notes": ["Through its 6 I, Ca shares edges with 2 Ca, and corners with 2 Ca (Ca–I–Ca 144°). That count leaves out Rb.", "Another structure of this formula, one from the Materials Project in space group Pnma, lies 2 meV per atom below the crystal, which counts as a tie, and has nearly the same volume.", "The relaxed crystal is itself among the listed phases, one built by analogy with a form of RbSrI₃.", "No moments survive from a start with parallel spins.", "The band gap is indirect, from Γ to the zone-boundary point k = (0, 1, 0). The least direct gap lies at the zone-boundary point k = (0, 1, 0). Here k is in the reciprocal axes of the conventional cell."], "on_the_method": {"known_error": "On compounds with a large volume per atom in our tests, it missed measured formation enthalpies by 0.06 eV per atom and volumes by 1.7% on average. Its competing phases and elements may have used any of our builds. Put on one zero, their energies agreed within 0.13 meV per atom in nine of ten, but about one magnetic run in fifty ended in another state."}}, "run_times": {"relaxation_and_ground_state": ["The learned potential PET-MAD, first guess at the structure, which DFT may not use (10 atoms): 14 s on 4 vCPUs (Intel Xeon).", "Our DFT code, r²SCAN+rVV10 single point, 2 runs (10 atoms): 8 s (20 k-points) and 20 s (24 k-points, spin-polarised) on 4 vCPUs (Intel Xeon).", "Our DFT code, r²SCAN+rVV10 relaxation (10 atoms, 24 k-points, 6 steps): 26 s on 4 vCPUs (Intel Xeon).", "Our DFT code, r²SCAN+rVV10 relaxation (10 atoms, 96 k-points, 2 steps): 4 s on 16 vCPUs (AMD EPYC).", "Our DFT code, r²SCAN+rVV10 single point with band energies (10 atoms, 24 k-points, bands at 49 k-points): 6 s on 16 vCPUs (AMD EPYC).", "Our DFT code, r²SCAN+rVV10 single point with band energies (10 atoms, 24 k-points, bands at 8 k-points): 13 s on 4 vCPUs (Intel Xeon).", "Our DFT code, r²SCAN+rVV10+SOC single point with band energies, 2 runs (10 atoms, 20 k-points): 14 s (with a search for the band edges over many further k-points) and 15 s (bands at 9 k-points) on 16 vCPUs (Intel Xeon).", "Together these used 16 vCPU-minutes."]}}